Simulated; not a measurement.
{"film": "amorphous TeO₂", "guest": "Pb", "method": "Plane-wave PAW DFT in our DFT code, at Γ, in fixed periodic cells with one added atom of the guest. Many starts were proposed by a learned potential, and r²SCAN found every structure here, with a cutoff of 330 eV, coarse grids and a held total spin. Energies are single points at those structures, with a free spin and the program's search for lower electronic states, in r²SCAN, r²SCAN+rVV10 and PBEsol at 570 eV, and in HSE06 and DD-PBE0 at 510 eV. (The cutoffs are smooth, and the program's warnings quote their upper ends, 10% higher.) Another method may prefer another site, spin or path than r²SCAN's. DD-PBE0 is PBE0 with 1/ε∞ of exact exchange, here 0.22. A full shell with a wide gap was tested for a magnetic state only in r²SCAN. There is no spin–orbit coupling, and no thermal or zero-point term. A cell's highest filled and lowest empty Kohn–Sham levels are given where they lie at the guest, shifted for its images, which can put them outside the gap.", "cells": "The film is modelled by 6 periodic cells, with no surface, which were chosen from 8 for a low energy and a wide gap. First the learned potential PET-MAD-S 1.6 quenched them from the melt at a median rate of about 50 K/ps, with springs to keep hot anions from pairing. r²SCAN, in an earlier build of our DFT code, then aged each by keeping whichever of over 100 local disturbances lowered it, and r²SCAN+rVV10 relaxed it to zero stress. This record uses 2 of them.", "check_against_measurements": "We found no measured energy of solution or charge level to check these against. Ten ions' bonds in silica, two silicate glasses and As₂Se₃ were a mean of 3.7% from those in X-ray absorption, and mostly too long, which missed our mark of 3%. The measured ions have compensating charges nearby, which these lack, and six are in a glass of another composition.", "known_errors": "Cells scatter by a median 0.14 eV, and in 10 trials another seed's first search moved the stablest energy by a mean of 0.15 eV (each about 6% of a typical one), and at worst by 0.65 eV. In cells four times as large, 9 energies at charge +1 moved by a mean of 0.02 eV (about 1%), 16 at +2 by 0.10 eV (2%), and 10 at higher charges by 0.25 eV (5%), and at worst by 0.53 eV. About a tenth of charged sites have a potential that is centred away from the guest, and can be further off. VASP's r²SCAN, at the same structures, differed from 21 energies of solution by a mean of 0.04 eV (1.5%). A search twice as hard found a site over 0.1 eV lower for 16 of 81 charges, and ended that much higher for 3. Real films have rarer and deeper sites, and other defects, than a few small cells do, and their density may differ.", "film_alone": {"atoms_in_a_cell": {"O": 68, "Te": 34}, "density_g_per_cm3": 5.61, "r²SCAN_permittivity_at_Γ_as_a_median_of_three_cells": {"static": 24.56, "optical": 4.49}, "gap_at_Γ_eV": {"r²SCAN": 3.12, "r²SCAN+rVV10": 3.09, "PBEsol": 2.74, "HSE06": 3.91, "DD-PBE0": 4.42}}, "definitions": "An energy of solution is that of moving one atom from its own crystal (fcc Pb, relaxed in each semilocal method on a dense mesh), or from the vacuum, to the lowest site found in a cell. Any electrons go to or from the middle of that method's gap. A real contact sets another Fermi level, and each eV higher adds the charge × 1 eV, so a negative energy needn't mean that the metal dissolves. A charge is the whole cell's, and needn't be the guest's oxidation state. Its images are corrected by Kumagai and Oba's scheme. Charges from 0 to +4 were tried. A learned potential relaxed over 100 starts in a cell, in its voids and its bonds, and at each charge r²SCAN relaxed the lowest few and some others. In cell 1 r²SCAN also started from low sites found there for Sr, Mn and Sn. In cell 2 r²SCAN also started from low sites found there for Sr, Ca and Sn. The guest replaces no atom, so a slow reaction with the film could end lower. A charge has values only if r²SCAN leaves no loose electron, hole or spin in the film in at least half of the cells, though the film's own bonds may take up or give a pair of electrons. A level under 0 or over the gap lies in a band. Two of the film's atoms count as bonded up to 0.33 Å over their covalent radii's sum, unless both are Si, Ge, B or P and they share two or more N, O or C neighbours. A bond is listed as broken or made only if their distance also changes by over 0.5 Å, and a metal's contacts with metals, Si or Ge aren't listed.", "stablest_charge_at_mid-gap": {"r²SCAN": "+2", "r²SCAN+rVV10": "+2", "PBEsol": "+2", "HSE06": "+2", "DD-PBE0": "+2"}, "references'_moments_μB": {"the_free_atom": 2.0}, "mean_charge_levels_over_the_valence_edge_eV": {"r²SCAN": {"+4/+2": 0.94, "+2/0": 1.84}, "r²SCAN+rVV10": {"+4/+2": 0.92, "+2/0": 1.82}, "PBEsol": {"+4/+2": 0.68, "+2/0": 1.68}, "HSE06": {"+4/+2": 1.48, "+2/0": 2.39}, "DD-PBE0": {"+4/+2": 1.7, "+2/0": 2.63}}, "methods_agree_on": {"the_stablest_charge": true, "the_sign_from_its_crystal": true, "the_sign_from_the_free_atom": true}, "by_charge": {"0": {"mean_from_its_crystal_eV": {"r²SCAN": 0.0, "r²SCAN+rVV10": -0.25, "PBEsol": -0.05}, "mean_from_the_free_atom_eV": {"r²SCAN": -2.81, "r²SCAN+rVV10": -3.35, "PBEsol": -3.4, "HSE06": -2.4, "DD-PBE0": -2.43}, "r²SCAN_lowest_sites": {"cell 1": {"from_its_crystal_eV": 0.18, "film's_bonds_changed": {"broken": {"Te–O": 3}, "made": {"Te–O": 3}}, "neighbours_Å": "O 2.42, O 2.44, O 2.45, Te 3.06, Te 3.23", "guest's_Bader_charge_e": 1.33, "cell's_moment_μB": 0, "atoms_within_3.6_Å_of_the_guest_xyz": "O -0.80 1.53 -1.69; O 2.16 1.09 -0.31; O -0.87 2.09 0.95; O 0.26 -2.81 0.31; O -1.93 -0.37 2.07; O -2.40 -1.25 -1.18; Te 0.62 -0.80 -2.89; O 2.59 -1.51 -1.04; O 2.56 -0.87 1.68; Te -0.41 0.60 3.15; Te 3.40 -0.26 0.15; Te -1.52 3.15 -0.41"}, "cell 2": {"from_its_crystal_eV": -0.18, "film's_bonds_changed": {"broken": {"Te–O": 3}}, "neighbours_Å": "O 2.22, O 2.43, O 2.50, O 2.54", "guest's_Bader_charge_e": 1.49, "cell's_moment_μB": 0, "atoms_within_3.6_Å_of_the_guest_xyz": "O -0.65 1.53 1.47; O -2.14 -0.83 0.81; O 2.00 0.14 1.49; O -0.57 1.86 -1.62; O 1.21 -2.39 1.14; O 1.78 -1.26 -1.99; O -0.15 -1.19 2.93; O 1.61 2.86 -0.77; O -3.05 1.58 -0.37; Te 1.76 -1.13 2.80; O -0.51 -3.43 -0.84"}}}, "+2": {"mean_from_its_crystal_eV": {"r²SCAN+rVV10": -0.81, "PBEsol": -0.67}, "mean_from_the_free_atom_eV": {"r²SCAN+rVV10": -3.91, "PBEsol": -4.02, "HSE06": -3.26, "DD-PBE0": -3.28}, "r²SCAN_lowest_sites": {"cell 1": {"charge_correction_in_that_eV": 0.29, "film's_bonds_changed": {"broken": {"Te–O": 1}}, "neighbours_Å": "O 2.24, O 2.59, O 2.62, O 2.64, O 2.71, Te 3.19", "guest's_Bader_charge_e": 1.46, "cell's_moment_μB": 0, "atoms_within_3.6_Å_of_the_guest_xyz": "O 1.41 0.00 1.74; O 1.27 2.22 0.35; O 1.58 -1.83 -1.00; O -0.02 -2.20 1.46; O 2.02 0.63 -1.69; O -2.53 -0.78 0.75; O -1.41 1.09 2.32; Te -1.41 -1.05 -2.66; O -2.53 0.39 -1.99; O 0.53 2.65 -2.24; Te 1.59 -1.58 2.80"}, "cell 2": {"from_its_crystal_eV": -0.88, "charge_correction_in_that_eV": 0.23, "film's_bonds_changed": {"broken": {"Te–O": 3}, "made": {"Te–O": 1}}, "neighbours_Å": "O 2.43, O 2.45, O 2.48, O 2.49, O 2.53", "guest's_Bader_charge_e": 1.44, "cell's_moment_μB": 0, "atoms_within_3.6_Å_of_the_guest_xyz": "O 1.80 1.63 -0.06; O -0.54 0.77 -2.27; O 2.26 -0.97 -0.32; O 0.21 -2.32 0.87; O 0.28 -1.60 -1.94; O 1.33 -0.62 2.61; O -1.84 2.30 0.79; Te 3.39 0.79 -0.42; Te 0.02 2.50 -2.53; Te 1.87 -2.31 1.98"}}}, "+4": {"mean_from_its_crystal_eV": {"r²SCAN": 0.68, "r²SCAN+rVV10": 0.44, "PBEsol": 0.7}, "mean_from_the_free_atom_eV": {"r²SCAN": -2.13, "r²SCAN+rVV10": -2.66, "PBEsol": -2.64, "HSE06": -2.32, "DD-PBE0": -2.26}, "r²SCAN_lowest_sites": {"cell 1": {"from_its_crystal_eV": 1.3, "charge_correction_in_that_eV": 0.9, "film's_bonds_changed": {"broken": {"Te–O": 2}, "made": {"Te–O": 4}}, "neighbours_Å": "O 2.23, O 2.50, O 2.58, O 2.59, O 2.71, Te 3.27", "guest's_Bader_charge_e": 1.47, "cell's_moment_μB": 0, "atoms_within_3.6_Å_of_the_guest_xyz": "O 1.43 -0.10 1.70; O 1.85 0.57 -1.58; O 1.31 2.18 0.39; O 1.50 -1.89 -0.95; O -0.11 -2.28 1.45; O -1.53 0.96 2.32; O -2.90 -0.86 0.74; Te -1.62 -1.20 -2.57; O 0.38 2.56 -2.22; O -2.97 0.21 -1.67"}, "cell 2": {"from_its_crystal_eV": 0.07, "charge_correction_in_that_eV": 0.37, "film's_bonds_changed": {"broken": {"Te–O": 10}, "made": {"Te–O": 10}}, "neighbours_Å": "O 2.24, O 2.36, O 2.53", "guest's_Bader_charge_e": 1.45, "cell's_moment_μB": 0, "atoms_within_3.6_Å_of_the_guest_xyz": "O 1.76 -0.29 1.35; O -0.24 -2.35 0.05; O -0.67 -0.95 2.25; O -0.54 2.12 1.62; O -2.41 1.29 -0.07; O 2.19 1.68 -0.61; Te -2.49 0.82 -1.93; Te 1.16 -1.10 2.89; O 0.08 -1.88 -2.74; O -3.12 -1.02 -0.86; O 0.06 3.20 -1.44"}}}}, "charges_with_no_value": {"+1": "In r²SCAN much of the spin lies in the film, away from the guest, in most or all of the cells.", "+3": "In r²SCAN a hole lies in the film, or in a new bond between its anions, in most or all of the cells."}, "run_times": ["the guest's starting places, by geometry alone, 2 runs: 7 to 8 s each on 4 vCPUs (AMD EPYC 9755).", "relaxations with a learned potential, and not DFT, 20 runs (103 atoms): 3 to 13 s each on one shared H100.", "relaxations at each charge, in r²SCAN at the searches' cutoff, in our DFT code, 2 runs (103 atoms): 95 to 97 s each on one H100.", "relaxations at each charge, in r²SCAN at the searches' cutoff, in our DFT code, 6 runs (103 atoms): 110 to 1,877 s each on 4 vCPUs (AMD EPYC 9755).", "single points in r²SCAN, then r²SCAN+rVV10, then PBEsol, with the search for lower states, in our DFT code, 8 runs (102 to 103 atoms): 82 to 268 s each on 8 vCPUs (AMD EPYC, AMD EPYC 9755).", "single points in HSE06, then DD-PBE0, with the search for lower states, in our DFT code, 2 runs (102 atoms): 13 to 18 s each on one H200.", "relaxations of the film with the guest taken out, in r²SCAN at the searches' cutoff, in our DFT code, 3 runs (102 atoms): 549 to 852 s each on 4 vCPUs (AMD EPYC 9755).", "single points in HSE06, then DD-PBE0, with the search for lower states, in our DFT code, 6 runs (103 atoms): 15 to 56 s each on one H100.", "single points in r²SCAN, with the search for lower states, in our DFT code, 2 runs (102 atoms): 145 to 160 s each on 8 vCPUs (AMD EPYC 9755).", "the free atom in r²SCAN, in our DFT code (1 atoms): 520 s on 8 vCPUs (AMD EPYC).", "the free atom in r²SCAN+rVV10, in our DFT code (1 atoms): 533 s on 8 vCPUs (AMD EPYC).", "the free atom in PBEsol, in our DFT code (1 atoms): 472 s on 8 vCPUs (AMD EPYC).", "the free atom in HSE06, in our DFT code (1 atoms): 110 s on 8 vCPUs (AMD EPYC).", "the free atom in DD-PBE0, in our DFT code (1 atoms): 97 s on 8 vCPUs (AMD EPYC 9755).", "the guest's own crystal, relaxed in r²SCAN, in our DFT code (1 atoms): 16 s on 8 vCPUs (AMD EPYC).", "the guest's own crystal, relaxed in r²SCAN+rVV10, in our DFT code (1 atoms): 16 s on 8 vCPUs (AMD EPYC).", "the guest's own crystal, relaxed in PBEsol, in our DFT code (1 atoms): 12 s on 8 vCPUs (AMD EPYC)."]}